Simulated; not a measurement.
{"formula": "Sr4Se3S", "space_group": "P4/mmm", "property": "point defect", "of": {"defect": "interstitial Se"}, "method": {"name": "HSE06 supercell at one k-point, with the atoms held where r²SCAN+rVV10 left them after a search in PBEsol, and corrected for its size", "program": "VASP 6.6.1, with our DFT code for the band gap and the permittivities, and pydefect 0.10.1 for the correction"}, "notes": ["Charges from +2 to −2 were calculated, in a supercell of 48 atoms whose images lie 9.8 Å apart. There, at one mean-value k-point, away from Γ, VASP relaxed 22 defect structures with PBEsol, and then, with r²SCAN+rVV10, the best at each charge that the defect held. A relaxation stops, often at its first step in the second functional, once it is predicted to gain under 4 meV more in the first or 8 meV in the second, and that gain is counted. One that runs out of steps may have up to 50 meV left. The size correction (after Kumagai and Oba) uses a static permittivity of 10.3 to 10.5 by axis.", "Each charge's spin was chosen at a k-point that splits degenerate levels, and in PBEsol unless another came close there, so a higher one may be the true one. Only its likeliest places were calculated, so a lower one may have been missed. Only the nearest neighbours are listed, so longer bonds may be left out.", "The remaining notes are on the crystal's structure and ground state.", "The gap in r²SCAN+rVV10 is typically 20 to 30% too narrow, by our tests."], "caution": "Some of these results are doubtful; see the notes after them.", "values": {"host_band_gap_eV": 3.1, "stable_charges": [2, 1, 0, -2], "transition_levels": [{"charges": "+2/+1", "above_valence_band_eV": 0.13, "below_conduction_band_eV": 2.97}, {"charges": "+1/0", "above_valence_band_eV": 0.16, "below_conduction_band_eV": 2.94}, {"charges": "0/-2", "above_valence_band_eV": 3.1, "below_conduction_band_eV": 0.01}]}, "structure": {"cell": {"a": 4.377, "c": 12.371}, "sites": [["Sr", "1a", 0, 0, 0], ["Sr", "1b", 0, 0, 0.5], ["Sr", "2h", 0.5, 0.5, 0.2549], ["Se", "1c", 0.5, 0.5, 0], ["Se", "2g", 0, 0, 0.2516], ["S", "1d", 0.5, 0.5, 0.5]], "relaxed_in": "r²SCAN+rVV10", "starting_structure": "a calculated one from the Open Quantum Materials Database"}, "ground_state": {"method": "r²SCAN+rVV10", "program": "our DFT code", "energy_above_hull_meV_per_atom": 8, "magnetic_order": "none"}, "notes_on_the_results": {"notes": ["VASP then ran HSE06 on five of the defect's structures and on the perfect cell, with the atoms held. Those are the states that were stable in r²SCAN or might become so, and the hybrid hasn't tested any other charge. The valence-band top is the perfect cell's highest level, moved by r²SCAN's step from its k-point to the true top, and the gap of 3.1 eV is HSE06's by our DFT code.", "As the Fermi level rises through the gap, the defect's charge goes from +2 to +1, then 0, then −2. (+2/+1) lies 0.13 eV above the valence-band top and 2.97 eV below the conduction-band bottom. (+1/0) lies 0.16 eV above the valence-band top and 2.94 eV below the conduction-band bottom. (0/−2) lies 3.10 eV above the valence-band top and 0.01 eV below the conduction-band bottom. It takes more than one electron at once (negative U), and there the charge −1 lies 0.22 eV higher.", "Counting from the valence-band top, the study from r²SCAN+rVV10's energies, in the same gap, has (+2/+1) at 0.03 eV; (+1/0) at 0.26 eV; (0/−2) at 3.03 eV.", "At a charge of −2, it has 4 Sr at 2.75 to 2.84 Å, 2 S at 3.10 Å and 2 Se at 3.26 Å. At a charge of 0, it has 1 S at 2.25 Å, and one S atom has moved 1.1 Å away from it. At a charge of +1, with one unpaired electron and 45% of the atoms' spin on one Se, it has 2 S at 2.27 to 2.72 Å. At a charge of +2, it has 2 S at 2.37 to 2.52 Å, 1 Se at 2.60 Å and 1 Sr at 2.82 Å, and one Sr atom has moved 0.9 Å away from it.", "That near the valence-band top, and at so high a charge, (+2/+1) may not lie in the gap at all, given the error of the correction for the cell's size. That near the conduction-band bottom, and at so high a charge, (0/−2) may not lie in the gap at all, given the error of the correction for the cell's size.", "The charge +1 is stable by only 0.01 eV, which is within this method's error, so it may not be stable at all. HSE06 often makes so wide a gap too narrow, by a few tenths of an eV or, in the widest, by over 2 eV, so levels may lie further from one edge or both than is given, and one just inside the true gap may be missed.", "Another form of this crystal is 4 meV per atom lower, so this one may be unstable to a distortion that this supercell can't hold."], "on_the_method": {"known_error": "This sort of defect wasn't checked systematically, but donors' levels deeper than 0.1 eV were 0.3 eV from measured ones on average, and anion vacancies' 0.5 eV."}}, "run_times": {"this_property": ["Our DFT code, r²SCAN single point, 2 runs (8 atoms): 12 s (36 k-points) and 19 s (144 k-points) on 4 vCPUs (Intel Xeon).", "Our DFT code, r²SCAN single point with band energies, 3 runs (8 atoms): from 10 s (36 k-points, bands at 8 k-points) to 16 s (36 k-points, bands at 40 k-points) on 4 vCPUs (Intel Xeon), summing to 39 s.", "Our DFT code, HSE06 single point (8 atoms, 36 k-points): 24 s on 16 vCPUs (Intel Xeon).", "Our DFT code, r²SCAN DFPT Γ-point phonons, permittivity and Born charges with their ground state (8 atoms, 72 k-points, further k-points of its own for the field's response): 55 s on 16 vCPUs (Intel Xeon).", "pydefect, finite-size charge corrections, 22 runs: 2 to 3 s each on 4 vCPUs, summing to 54 s.", "Its runs, timed or not, include those on the perfect crystal, and the semilocal search for the defect's structures."]}}